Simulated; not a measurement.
{"formula": "ZnO", "space_group": "P6_3mc", "property": "point defect", "of": {"defect": "Cu on Zn's site"}, "method": {"name": "HSE06 supercell at one k-point, with the atoms relaxed from where r²SCAN left them after a search in PBEsol, and corrected for its size, with r²SCAN's changes of energy in a larger supercell of 140 atoms", "program": "VASP 6.6.1, with our DFT code for the band gap and the permittivities, and pydefect 0.10.1 for the correction", "known_error": "Only two deep acceptors' levels were checked, which were 0.06 and 0.13 eV deeper than measured; those tests had no larger supercell and no relaxation in the hybrid."}, "notes": ["Charges from +1 to −3 were calculated, in a supercell of 72 atoms whose images lie 9.7 Å apart. There, at one mean-value k-point, away from Γ, VASP relaxed 17 defect structures with PBEsol, and then, with r²SCAN, the best at each charge that the defect held. A relaxation stops, often at its first step in the second functional, once it is predicted to gain under 4 meV more in the first or 8 meV in the second, and that gain is counted. One that runs out of steps may have up to 50 meV left. The size correction (after Kumagai and Oba) uses a static permittivity of 8.8 to 9.7 by axis.", "Where Cu has a partly filled d or f shell, its levels are less sure, since its starting structures and spins are r²SCAN's, and a hybrid too can misplace such a shell.", "Each charge's spin was chosen in PBEsol, at a k-point that splits degenerate levels, so a higher one may be the true one. Only the nearest neighbours are listed, so longer bonds may be left out.", "The remaining notes are on the crystal's structure and ground state.", "The gap of an oxide of Zn, Cd, In or tetravalent Sn in r²SCAN is often half the real one."], "caution": "Some of these results are doubtful; see the notes after them.", "structure": {"cell": {"a": 3.235, "c": 5.212}, "sites": [["Zn", "2b", "1/3", "2/3", 0], ["O", "2b", "1/3", "2/3", 0.3795]], "relaxed_in": "r²SCAN", "starting_structure": "a measured one from the Crystallography Open Database"}, "values": {"host_band_gap_eV": 2.53, "stable_charges": [1, 0], "transition_levels": [{"charges": "+1/0", "above_valence_band_eV": 0.19, "below_conduction_band_eV": 2.34}], "capture_of_a_carrier": {"charge_before": 1, "captures": "electron", "zero_phonon_line_eV": 2.34, "relaxation_energy_eV": 0.66, "mean_phonon_energy_meV": 67, "huang_rhys_factor": 9.8, "classical_barrier_to_nonradiative_capture_eV": 1.06, "emission_peak_if_radiative_eV": 1.68, "emission_width_at_300_K_eV": 0.53}}, "ground_state": {"method": "r²SCAN", "program": "our DFT code", "energy_above_hull_meV_per_atom": 0, "magnetic_order": "none"}, "notes_on_the_results": {"notes": ["VASP then relaxed the perfect cell and four of the defect's structures in HSE06, on the same lattice. The perfect cell's atoms hardly moved. The valence-band top is the perfect cell's highest level, moved by r²SCAN's step from its k-point to the true top, and the gap of 2.5 eV is HSE06's by our DFT code.", "With r²SCAN, VASP also relaxed the states that are stable or nearly so in a larger supercell, of 140 atoms whose images lie 12.4 Å apart, and corrected them likewise. That changed their energies by +0.02 eV at +1, 0.00 eV at 0 and −0.03 eV at −1. HSE06 wasn't run in that cell, and its energies at those charges are given the same changes.", "As the Fermi level rises through the gap, the defect's charge goes from +1 to 0. (+1/0) lies 0.19 eV above the valence-band top and 2.34 eV below the conduction-band bottom. No negative state was found to be stable in the gap (though the crossing (0/−1) lies only 0.25 eV inside the conduction band).", "Counting from the valence-band top, the study from r²SCAN's energies, in the same gap, has (+1/0) at 0.95 eV.", "At a charge of 0, with one unpaired electron and 81% of the atoms' spin on one Cu, it has 4 O at 1.90 to 2.01 Å, where Zn had 4 O at 1.97 Å. At a charge of +1, with two unpaired electrons and 50% of the atoms' spin on one Cu, it has 4 O at 1.88 to 1.91 Å, where Zn had 4 O at 1.97 Å.", "In HSE06 some of the charge is in a band at a charge of −3, so that state is left out.", "The defect's own relaxation in HSE06 gained 0.08 eV at +1, 0.01 eV at 0 and 0.03 eV at −1.", "At a charge of +1 the defect can capture an electron from the conduction-band bottom, which frees 2.34 eV. The atoms then move, by 1.5 amu^½ Å in mass-weighted distance, and give 0.66 eV to phonons, so the emission peaks at 1.68 eV. Of that relaxation, 0.24 eV is the correction for the cell's size, mostly for the ions' polarisation beyond it. The motion and its forces are only those within the cell. By the forces that set off that motion, the phonons' mean energy is 67 meV, and so the Huang–Rhys factor is 9.8. That makes the band 0.50 eV wide at half its height in the cold, and 0.53 eV at 300 K. The two states' parabolas cross 1.1 eV up, which is the classical barrier to capture without light. Any error in HSE06's gap passes into these energies. Stiff modes rule the phonons' mean energy, so the Huang–Rhys factor is a lower bound. In our one test, HSE06 put the emission of C in GaN 0.6 eV too low.", "HSE06 often makes so wide a gap too narrow, by a few tenths of an eV or, in the widest, by over 2 eV, so levels may lie further from one edge or both than is given, and one just inside the true gap may be missed."]}, "run_times": {"this_property": ["Our DFT code, r²SCAN single point (4 atoms, 245 k-points): 4 s on 4 vCPUs (Intel Xeon Platinum 8488C).", "Our DFT code, HSE06 single point with band energies (4 atoms, 405 k-points, bands at 1 k-point): 16 s on 16 vCPUs (AMD EPYC).", "Our DFT code, r²SCAN single point with band energies (4 atoms, 486 k-points, bands at 4 k-points): 6 s on 4 vCPUs (Intel Xeon Platinum 8488C).", "Our DFT code, r²SCAN DFPT Γ-point phonons, permittivity and Born charges with their ground state (4 atoms, 600 k-points, 600-point k-mesh for the density and further k-points of its own for the field's response): 44 s on 4 vCPUs (Intel Xeon).", "pydefect, finite-size charge corrections, 24 runs: 2 to 4 s each on 4 vCPUs, summing to 62 s.", "Its runs, timed or not, include those on the perfect crystal, and the semilocal search for the defect's structures."]}}